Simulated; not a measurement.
{"formula": "BaSrZnGa", "space_group": "R3m", "property": "orbital make-up of the electronic states", "method": {"name": "r²SCAN+rVV10, with Löwdin's projections of the states", "program": "our DFT code", "known_error": "In our tests on 61 crystals, our DFT code and VASP agreed within 0.05 eV on a centre and 1 point on a share nine times in ten, but another choice of orbitals often changes a share by 10 to 60% of itself, and typically moves a centre by 0.1 eV, or by 0.3 for an early metal's d and 0.7 for a metal's p."}, "notes": ["Our DFT code projects the states on free atoms' orbitals, made orthogonal by Löwdin's method, and our own script averages over energy, so counts and shares are approximate.", "A shell's centre is the mean energy of the middle 80% of its filled states, over all its element's atoms, and its marks are the means around their 10% and 90% points. Its count includes its share of the bonds, so a formally empty shell has one too.", "In our tests against measurement (in arXiv:1505.05245 and arXiv:2007.11150), r²SCAN put the d states of Zn and Cd 1.6 to 3.2 eV too high.", "Energies are from the Fermi level, and states are counted down to −17 eV. A shell may have gaps between its marks, so its centre is a mean and needn't be a level. Weight in a distant band can pull a mark far out, and the centre too.", "Densities of states are of both spins, and are converged to about 5%, except beside narrow peaks and in dips. Those at the Fermi level are averaged over about 0.1 eV, so beside a steep edge they take in its tail.", "The rest of the states lies in shells that aren't named, such as most elements' outer s, or in no orbital, as between the atoms. Most metals' empty p shells aren't projected on, so their neighbours' counts and shares take in part of that weight.", "The empty d shells of Ba and Sr are projected on for the shares, and not for the counts.", "The d shells of Ba and Sr are wide enough to take in part of the neighbours' states, so their weight at the Fermi level can be too high.", "These states are calculated without spin–orbit coupling, which would split Ba 5p.", "The remaining notes are on the crystal's structure and ground state.", "r²SCAN+rVV10 can give a metal moments that are too large, or that the real one lacks, and can choose the wrong order."], "caution": "The crystal's structure or ground state is in some doubt; see the notes after the results.", "values": {"filled_shells": {"Ba 5p": {"electrons_per_atom": 6.0, "centre_eV": -14.33, "lower_mark_eV": -14.6, "upper_mark_eV": -14.2}, "Zn 3d": {"electrons_per_atom": 10.0, "centre_eV": -7.38, "lower_mark_eV": -7.6, "upper_mark_eV": -7.2}, "Ga 4s": {"electrons_per_atom": 1.7, "centre_eV": -6.01, "lower_mark_eV": -7.8, "upper_mark_eV": -2.5}, "Ga 4p": {"electrons_per_atom": 3.6, "centre_eV": -1.6, "lower_mark_eV": -4.8, "upper_mark_eV": -0.4}}, "states_at_the_fermi_level_per_eV_per_atom": 0.52, "mean_states_per_eV_per_atom_in_ranges_from_the_fermi_level": {"−1.5 to 0 eV": 0.64, "−0.3 to 0 eV": 0.46, "0 to 0.3 eV": 1.0, "0 to 1.5 eV": 0.93}, "shares_at_the_fermi_level_percent": {"Ga 4p": 29, "Ba 5d": 29, "Sr 4d": 16, "Ga 4s": 1, "Zn 3d": 1, "the rest": 24}, "states_at_the_fermi_level_per_eV_per_atom_of_its_element": {"Ba 5d": 0.61, "Sr 4d": 0.33, "Zn 3d": 0.011, "Ga 4s": 0.02, "Ga 4p": 0.62}}, "structure": {"cell": {"a": 4.483, "c": 24.904}, "sites": [["Ba", "3a", 0, 0, 0], ["Sr", "3a", 0, 0, 0.1739], ["Zn", "3a", 0, 0, 0.4257], ["Ga", "3a", 0, 0, 0.7581]], "relaxed_in": "r²SCAN+rVV10", "starting_structure": "a calculated one from the Alexandria database"}, "ground_state": {"method": "r²SCAN+rVV10", "program": "our DFT code", "energy_above_hull_meV_per_atom": 15, "magnetic_order": "ferromagnetic", "kind_of_order_is_decided_in_this_method": false}, "notes_on_the_results": {"notes": ["Within 1.5 eV of the Fermi level the density of states, per eV and atom and averaged over about 0.1 eV, is highest (1.23) at +1.10 eV. Within 1.5 eV of the Fermi level it is lowest (0.38) at −0.10 eV.", "The remaining notes are on the crystal's structure and ground state.", "The magnetic order is undecided, since no order with opposed spins was tried."]}, "run_times": {"this_property": ["Our DFT code, r²SCAN+rVV10 single point with density of states, 2 runs (4 atoms, 9×9×9 k-mesh, 17×17×17 k-mesh for the density of states, spin-polarised): 78 to 83 s each on 16 vCPUs (AMD EPYC).", "Of these, the runs added for the analysis of the shells (methods run: r²SCAN+rVV10) used 22 vCPU-minutes.", "Of these, the runs added for the analysis of the Fermi level (methods run: r²SCAN+rVV10) used 21 vCPU-minutes.", "A calculation may also rest on runs that weren't added for it."]}}